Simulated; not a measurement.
{"formula": "CaAg2F8", "space_group": "I422", "property": "second-order optical susceptibility", "method": {"name": "the symmetry of the structure as r²SCAN relaxed it, within 0.03 Å", "program": "dft", "known_error": "It is exact for that structure, but the relaxation can lose a weak distortion, and can't find one that the starting structure's symmetry forbids."}, "notes": ["It is zero at low frequency, since the point group allows only d₁₄ = −d₂₅, which Kleinman's symmetry forbids there. At higher frequencies d₁₄ needn't be zero.", "The remaining notes are on the crystal's structure and ground state.", "In our tests on oxides and fluorides of Cu or Ag that is beyond divalent, the gap in r²SCAN was typically 45 to 65% narrower than HSE06's, which may itself be too wide."], "caution": "The crystal's structure or ground state is in some doubt; see the notes after the results.", "values": {"powder_d_pm_per_V": 0.0, "largest_d_with_pump_and_harmonic_polarised_alike_pm_per_V": 0.0}, "structure": {"cell": {"a": 5.5, "c": 10.569}, "sites": [["Ag", "4d", 0, 0.5, 0.25], ["Ca", "2a", 0, 0, 0], ["F", "16k", 0.1873, 0.3293, 0.6243]], "relaxed_in": "r²SCAN", "starting_structure": "a calculated one from the Open Quantum Materials Database"}, "ground_state": {"method": "r²SCAN", "program": "dft", "energy_above_hull_meV_per_atom": 6, "magnetic_order": "none"}, "notes_on_the_results": {"notes": ["The remaining notes are on the crystal's structure and ground state.", "The crystal lies 6 meV per atom above another structure of this formula, one built by analogy with a form of HgAu₂F₈, in space group P4/mcc."]}}